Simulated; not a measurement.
{"formula": "Be2(BO3)(OH)", "space_group": "Pbca", "property": "large polarons", "method": {"name": "r²SCAN, by Fröhlich's model and Feynman's solution of it, from the band masses, the Born charges and the vibrations at Γ", "program": "dft", "known_error": "In our tests on six simple semiconductors and halides, the electrons' coupling lay within 20% of the value that follows from measurements in five (listed by Devreese, arXiv:cond-mat/0004497) and was half of it in CuCl (whose measured phonon we took from memory), and holes, edges of d or f bands and compounds of Pb, Bi or Po weren't tested."}, "notes": ["Masses are in electron masses, at the polar phonons' energy from each band edge, and α is the Fröhlich coupling. The model leaves out short-range forces, which can trap a carrier whatever its α.", "The remaining notes are on the crystal's structure and ground state.", "The gap in r²SCAN is typically 20 to 30% too narrow, by our tests."], "values": {"electron_frohlich_coupling": 1.4, "electron_polaron_binding_meV": 187, "electron_polaron_mass_m_e": 0.73, "hole_frohlich_coupling": 3.73, "hole_polaron_binding_meV": null, "hole_polaron_mass_m_e": null, "mean_longitudinal_polar_phonon_meV": 131}, "structure": {"cell": {"a": 4.426, "b": 9.762, "c": 12.139}, "sites": [["Be", "8c", 0.2227, 0.2365, 0.068], ["Be", "8c", 0.24, 0.0015, 0.1889], ["H", "8c", 0.0396, 0.186, 0.7237], ["B", "8c", 0.2267, 0.1057, 0.3933], ["O", "8c", 0.0825, 0.6, 0.1026], ["O", "8c", 0.1173, 0.687, 0.4658], ["O", "8c", 0.1187, 0.5368, 0.3125], ["O", "8c", 0.2051, 0.1618, 0.6746]], "relaxed_in": "r²SCAN", "starting_structure": "a calculated one from the Materials Project"}, "ground_state": {"method": "r²SCAN", "program": "dft", "energy_above_hull_meV_per_atom": 0, "magnetic_order": "none"}, "notes_on_the_results": {"notes": ["ε∞ is 2.54 and ε₀ is 4.69, and 1/ε∞ − 1/ε₀, as a mean over directions, is 0.180. The longitudinal polar modes that screen most lie between 104 and 180 meV.", "Electrons, at Γ: the conductivity mass is 0.56, and α uses ⟨√m⟩² = 0.56. Summed over the polar modes, α is 1.40, and with a mean phonon of 132 meV the length √(ħ/2mω) is 7.2 Å. The polaron is bound by 187 meV, and its mass is 0.73.", "Holes, at Γ: the conductivity mass is 3.4, and α uses ⟨√m⟩² = 4.0. Summed over the polar modes, α is 3.73, and with a mean phonon of 131 meV the length √(ħ/2mω) is 2.7 Å. The polaron is bound by 515 meV, and its mass is 9.3. With the band's anisotropy, the coupling is taken to add to the polaron's mass as α = 4.22 would in a round band. By direction and band, the masses run from about 2.1 to 9.4 or more, so one mass stands for them only roughly. The polaron's binding and mass count as no value, and α is rough, since the length is too short for a model that treats the crystal as a continuum."]}, "run_times": {"this_property": ["r²SCAN DFPT Γ-point phonons, permittivity and Born charges with their ground state (64 atoms, 20 k-points, further k-points of its own for the field's response): 1.9 min on 16 vCPUs (AMD EPYC).", "r²SCAN single point with band energies (64 atoms, 20 k-points, bands at 56 k-points): 26 s on 16 vCPUs (Intel Xeon).", "Together these used 38 vCPU-minutes."]}}